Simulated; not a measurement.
{"formula": "Ba2Pd6InGe", "space_group": "C2/m", "property": "plasma frequency and Fermi velocity", "method": {"name": "r²SCAN", "program": "The DFT code and BoltzTraP2 26.3.1", "known_error": "In our tests on 28 metals, its plasma frequencies missed the measured ones by 13% in the median and were mostly too high, most of all in the magnets Fe and FeSn, at 1.7 and 2.6 times the measured."}, "notes": ["BoltzTraP2 interpolated the bands from 1963 irreducible k-points. The sums over the Fermi surface are at 300 K, without spin–orbit coupling. The plasma frequency is Drude's, unscreened. All electrons are taken to have one mean free path λ, which isn't calculated. Correlations that make electrons heavier are left out."], "structure": {"cell": {"a": 12.28, "b": 5.732, "c": 8.498, "beta": 129.98}, "sites": [["Ba", "4i", 0.25, 0, 0.7957], ["Pd", "4i", 0.2518, 0, 0.3851], ["Pd", "8j", 0.0276, 0.2464, 0.2928], ["In", "2a", 0, 0, 0], ["Ge", "2d", 0, 0.5, 0.5]], "relaxed_in": "r²SCAN", "starting_structure": "a calculated one from the Alexandria database"}, "values": {"plasma_frequency_eV": 2.97, "rms_fermi_velocity_1e5_m_per_s": 4.54, "resistivity_times_mean_free_path_1e-16_ohm_m2": 27.7, "lowest_plasma_frequency_eV": 2.56, "highest_plasma_frequency_eV": 3.19, "resistivity_times_mean_free_path_along_best_axis_1e-16_ohm_m2": 24.3, "resistivity_times_mean_free_path_along_worst_axis_1e-16_ohm_m2": 34.4}, "ground_state": {"method": "r²SCAN", "program": "dft", "energy_above_hull_meV_per_atom": 43, "magnetic_order": "none"}, "notes_on_the_results": {"notes": ["The plasma frequency is 3.19 eV at 2° from [10−1], 3.13 along b and 2.56 at 22° from the normal to the ab plane, with a root mean square of 2.97. On their own k-mesh, these sums have 0.38 states per eV and atom at the Fermi level.", "The resistivity times λ is 24.3 × 10⁻¹⁶ Ω m² at 3° from [10−1], 26.4 along b and 34.4 at 23° from the normal to the ab plane, with a harmonic mean of 27.7."]}, "run_times": {"this_property": ["r²SCAN single point with band energies, 8 runs (10 atoms, 200 k-points): from 17 s (bands at 280 k-points) to 54 s (bands at 694 k-points) on 16 vCPUs, summing to 5.4 min.", "BoltzTraP2, band interpolation and Boltzmann transport, 4 runs (10 atoms): from 2 s (4 bands, 280 irreducible k-points) to 15 s (4 bands, 1,963 irreducible k-points) on 4 vCPUs (AMD EPYC), summing to 23 s.", "Together these used 88 vCPU-minutes."]}}